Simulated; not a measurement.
{"formula": "CaH4As2O8", "space_group": "P-1", "property": "surface energy and band edges", "of": {"face": "(0 0 1)", "terminations": ["H, with O at 0.17 Å, 2 H (out of 3 H) at 0.54 Å and O at 1.26 Å beneath it as cut", "H, with O at 0.17 Å, H (out of 3 H) at 0.58 Å and O at 1.26 Å beneath it as cut"]}, "method": {"name": "r²SCAN on a slab", "program": "dft"}, "notes": ["The cut isn't flat, but goes round some atoms.", "The cut breaks 2.3 H–O (1.20 Å) bonds per nm², besides 13.7 H···O (1.65 to 1.93 Å) hydrogen bonds, for the two new faces together.", "The slab's two sides differ, so its energy and stress are their means, and any pair of numbers is in the order of the terminations.", "The slab is bare and stoichiometric. A learned potential (PET-OMat) chose its cut.", "The remaining notes are on the crystal's structure and ground state.", "The gap in r²SCAN is typically 20 to 30% too narrow, by our tests."], "caution": "Some of these results are doubtful; see the notes after them.", "values": {"mean_surface_energy_J_per_m2": null, "ionisation_energy_eV": null, "electron_affinity_eV": null}, "structure": {"cell": {"a": 5.724, "b": 7.681, "c": 8.545, "alpha": 110.28, "beta": 109.77, "gamma": 92.68}, "sites": [["Ca", "2i", 0.1866, 0.8116, 0.4163], ["H", "1a", 0, 0, 0], ["H", "1h", 0.5, 0.5, 0.5], ["H", "2i", 0.1401, 0.6056, 0.7614], ["H", "2i", 0.2243, 0.4841, 0.0085], ["H", "2i", 0.4227, 0.1766, 0.0691], ["As", "2i", 0.1704, 0.2326, 0.3135], ["As", "2i", 0.4851, 0.239, 0.8427], ["O", "2i", 0.0251, 0.0924, 0.3759], ["O", "2i", 0.0327, 0.4331, 0.3284], ["O", "2i", 0.1607, 0.1361, 0.1012], ["O", "2i", 0.2201, 0.3248, 0.8131], ["O", "2i", 0.2616, 0.5987, 0.1206], ["O", "2i", 0.4237, 0.7908, 0.9539], ["O", "2i", 0.4714, 0.3325, 0.4564], ["O", "2i", 0.497, 0.9405, 0.3267]], "relaxed_in": "r²SCAN", "starting_structure": "a measured one from the Crystallography Open Database", "slab": {"atoms": 90, "thickness_A": 22.3, "surface_cell": {"a": 5.72, "b": 7.68, "gamma": 92.7}}}, "ground_state": {"method": "r²SCAN", "program": "dft", "energy_above_hull_meV_per_atom": 23, "magnetic_order": "none"}, "notes_on_the_results": {"notes": ["As cut, the slab has an electric field inside, from a polar cut or from charge that passes between its sides, and it wasn't relaxed. Another termination of this face needn't have one. Such a field tilts a slab's levels, and makes its energy depend on its thickness. So its figures are unreliable, and none is given as a value."], "on_the_method": {"known_error": "None applies, since it gives no value."}}, "run_times": {"this_property": ["The learned potential PET-OMat, first guess at the structure, which DFT may not use (30 atoms): 15 s on 4 vCPUs (AMD EPYC).", "The learned potential PET-OMat, screening and relaxations of candidate slabs, 5 runs: from 3.4 min (at most 128 atoms, 1 face) to 23 min (at most 128 atoms, 15 faces) on 16 vCPUs (Intel Xeon), summing to 50 min.", "r²SCAN single point, 21 runs: from 6 s (30 atoms, 48 k-points) to 8.4 min (90 atoms, 80 k-points, cell with vacuum) on 16 vCPUs, summing to 29 min.", "r²SCAN relaxation in a fixed cell, 6 runs (cell with vacuum): from 28 s (60 atoms, 6 k-points, 11 steps) to 63 s (180 atoms, 4 k-points, 8 steps) on 16 vCPUs, summing to 4.4 min.", "r²SCAN single point with band energies, 4 runs: from 8 s (30 atoms, 36 k-points, bands at 1 k-point) to 2.0 min (150 atoms, 9 k-points, bands at 17 k-points, cell with vacuum) on 16 vCPUs, summing to 5.5 min.", "r²SCAN single point with band energies (30 atoms, 24 k-points, bands at 1 k-point): 13 s on 4 vCPUs (Intel Xeon).", "HSE06 single point with band energies (30 atoms, 24 k-points, bands at 3 k-points): 61 s on 16 vCPUs (Intel Xeon).", "HSE06 single point, 3 runs (cell with vacuum): from 2.2 min (60 atoms, 6 k-points) to 5.7 min (120 atoms, 4 k-points) on 16 vCPUs (Intel Xeon), summing to 12 min.", "Together these used 27 vCPU-hours.", "These runs were for 5 cuts of its faces together."]}}